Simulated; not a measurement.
{"formula": "K2PuW3O12", "space_group": "R-3m", "property": "electric field gradients and quadrupole couplings", "method": {"name": "r²SCAN+U (U = 1 eV on Pu and 3 eV on W)", "program": "dft", "known_error": "In our tests on 74 crystals, none a known magnet or with a U, 83 quadrupole couplings lay typically 10% from the measured ones, but small ones can be far off, and in four salts with nearly degenerate d orbitals Fe's Mössbauer splittings were mostly 1.6 to 3 times too large."}, "notes": ["The gradients are for atoms at rest. Vzz is the tensor's principal value of largest size. A coupling is the size of eQVzz/h, for the isotope's tabulated quadrupole moment Q (Stone, IAEA, INDC(NDS)-0833, 2021). A site's number counts its element's sites in the structure's order.", "Spin–orbit coupling is left out, which can move the gradients at and beside Pu and W. In our tests it moved some heavy elements' by next to nothing, and Bi's in Bi₂Se₃ by over half.", "We haven't compared a gradient at W with measurement, so the known error doesn't cover it.", "The remaining notes are on the crystal's structure and ground state.", "With spin–orbit coupling a gap in r²SCAN+U is usually too narrow, so it needn't be nearer the real one than the gap without.", "r²SCAN+U can choose the wrong magnetic order, or give one to a crystal that really has none."], "caution": "Some of these results are doubtful; see the notes after them.", "structure": {"cell": {"a": 7.378, "c": 18.616}, "sites": [["K", "6c", 0, 0, 0.3441], ["Pu", "3a", 0, 0, 0], ["W", "9d", 0.5, 0, 0.5], ["O", "18h", 0.1207, 0.8793, 0.1784], ["O", "18h", 0.1442, 0.8558, 0.9336]], "relaxed_in": "r²SCAN+U (U = 1 eV on Pu and 3 eV on W)", "starting_structure": "a calculated one from the Alexandria database"}, "values": {"sites": {"K": {"Vzz_1e21_V_per_m2": -0.42, "asymmetry": 0.88, "Vzz_axis": "at 24° to its shortest bond (to O)", "isotope": "39K", "quadrupole_coupling_size_MHz": 0.608, "highest_NQR_line_MHz": 0.341}, "Pu": {"Vzz_1e21_V_per_m2": null}, "W": {"Vzz_1e21_V_per_m2": -22.2, "asymmetry": 0.62}, "O1": {"Vzz_1e21_V_per_m2": 3.81, "asymmetry": 0.93, "isotope": "17O", "quadrupole_coupling_size_MHz": 2.36, "highest_NQR_line_MHz": 0.63}, "O2": {"Vzz_1e21_V_per_m2": 1.12, "asymmetry": 0.18, "isotope": "17O", "quadrupole_coupling_size_MHz": 0.69, "highest_NQR_line_MHz": 0.206}}}, "ground_state": {"method": "r²SCAN+U", "program": "dft", "energy_above_hull_meV_per_atom": 80, "magnetic_order": "antiferromagnetic"}, "notes_on_the_results": {"notes": ["In 10²¹ V/m², Vzz comes out as −45.2 (asymmetry 0.29) at Pu. That isn't given as a value, since the f shell may be partly filled, and this calculation can't be relied on for which of its orbitals are filled.", "The gradients are those of the magnetic state, whose order, uneven filling of the orbitals or slight distortion can give a site a gradient or an asymmetry that the structure's symmetry forbids. Where it makes a site's atoms differ, the largest is given. Vzz runs from −22.2 to −21.3 at W, from +3.68 to +3.81 at O1 and from +0.98 to +1.12 at O2. An NQR line leaves out the hyperfine field of that order, which would split it.", "Where the asymmetry is near 1, Vzz's sign and axis say little.", "The remaining notes are on the crystal's structure and ground state.", "The ground state's moments on plutonium are the spins alone, without the orbital moments that spin–orbit coupling brings. The real moments on plutonium, and their order, may be quite different, or they may vanish.", "The spins lie 7.4 Å or more apart and hardly couple, so they would be paramagnetic at all but the lowest temperatures.", "An order of the f orbitals strains the crystal by up to 1.0% and shifts atoms by up to 0.10 Å, which is averaged out in the structure that is given.", "The electrons with a U may settle in several states, and this is the lowest that a search found in this cell. An order of f orbitals can distort a crystal far more here than it really does.", "The ground state's band edges weren't searched for again with spin–orbit coupling, so its gap with that may be too wide."]}, "run_times": {"this_property": ["r²SCAN+U single point with electric field gradients (36 atoms, 64 k-points, spin-polarised): 90 s on 16 vCPUs (Intel Xeon)."]}}